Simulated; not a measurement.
{"formula": "Rb2HfSb2O6", "space_group": "C2/m", "property": "Mössbauer parameters", "of": {"nucleus": "121Sb"}, "method": {"name": "r²SCAN+rVV10", "program": "dft", "known_error": "In our tests its isomer shifts missed 16 measured ones by 0.5 mm/s on average, and its quadrupole couplings missed 83 measured ones of various elements, three of them Sb's, by 10% in the median."}, "notes": ["The parameters are for atoms at rest. Velocities are for the γ ray of 37.13 keV. The coupling is eQVzz, for the ground level's tabulated quadrupole moment Q of −543 mb (Stone, IAEA, INDC(NDS)-0833, 2021).", "The isomer shift is against InSb, from the density at the nucleus by a straight line that is fitted to the measured shifts of 16 sites. In our tests that line put InSb itself at +0.47 mm/s, and not at zero. How well it ranks similar crystals hasn't been tested.", "Spin–orbit coupling is left out, which can move the gradients at and beside Hf and Sb. In our tests it moved some heavy elements' by next to nothing, and Bi's in Bi₂Se₃ by over half.", "The remaining notes are on the crystal's structure and ground state.", "The gap in r²SCAN+rVV10 is typically 20 to 30% too narrow, by our tests."], "structure": {"cell": {"a": 10.213, "b": 5.893, "c": 7.338, "beta": 92.51}, "sites": [["Rb", "4i", 0.3274, 0, 0.8206], ["Hf", "2a", 0, 0, 0], ["Sb", "4i", 0.3425, 0, 0.2921], ["O", "4i", 0.1747, 0, 0.1579], ["O", "8j", 0.0792, 0.2541, 0.8405]], "relaxed_in": "r²SCAN+rVV10", "starting_structure": "a calculated one from the Alexandria database"}, "values": {"sites": {"Sb": {"isomer_shift_mm_per_s": -0.31, "quadrupole_coupling_mm_per_s": 14.71, "Vzz_1e21_V_per_m2": -33.5, "asymmetry": 0.0, "Vzz_axis": "along c"}}}, "ground_state": {"method": "r²SCAN+rVV10", "program": "dft", "energy_above_hull_meV_per_atom": 60, "magnetic_order": "none"}, "notes_on_the_results": {"notes": ["By Löwdin's projections, Sb's valence shell holds 1.55 s and 2.11 p electrons, of which the p orbital along the axis of Vzz holds 0.99 electrons, and the two across it 0.56 each on average. These counts move charge from anions to cations, so they compare only between sites with like neighbours, and to about 0.03 electron. In our tests such counts followed large changes of a gradient, but not always those of about 10%. In a few test crystals an s electron was worth about −19 mm/s of shift, and a p electron +1."]}, "run_times": {"this_property": ["r²SCAN+rVV10 single point with electric field gradients (11 atoms, 180 k-points): 9 s on 16 vCPUs (Intel Xeon).", "r²SCAN+rVV10 single point (11 atoms, 180 k-points): 17 s on 16 vCPUs (Intel Xeon).", "Together these used 6.9 vCPU-minutes."]}}